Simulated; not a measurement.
{"step": "Ir(MeCp)(chd)* → Ir(cyclo[C(CH2)CHCHCHCH])(chd)* + H*", "covered_by": "NH*, 14 in the cell, or 7.7 a nm²", "abbreviations": {"MeCp": "methylcyclopentadienyl, C6H7", "chd": "1,3-cyclohexadiene, C6H8"}, "face": "Ir(211)", "about": "Part of a network of reactions for the thermal atomic layer deposition of Ir on itself. The slab was cut from the crystal at rev-vdW-DF2's lattice (a = 3.859 Å), and is 8.5 Å thick, with its lowest 50% of atoms held. It has (111) terraces three atoms wide, between (100) steps. In rev-vdW-DF2's tests of this slab with Cl, CO and an adatom, a finer k-mesh than the energies' moved an energy of adsorption by up to 0.008 eV (0.4%), a wider cell (where the site was the same) by 0.009 eV (0.5%), and more held layers by 0.02 eV (1.2%), where the percentages are of those energies' mean size.", "method": "Plane-wave PAW DFT in our DFT code. rev-vdW-DF2 made the structures and vibrations, from starts that learned potentials proposed, and r²SCAN+rVV10, optB88-vdW and RPBE are single points on those structures. optB88-vdW is close kin to rev-vdW-DF2, so their agreement shows little. RPBE has no dispersion, so it binds large fragments too weakly, to the slab and to each other. A star marks what is adsorbed. Energies are electronic, with no zero-point energy unless they say so. PET-MAD ran with D3 dispersion. The slab is Ir120, with its lowest 60 atoms held, in a cell of 1.82 nm² by 27.5 Å, with a dipole correction. Its k-mesh is 2×2 shifted for structures and 2×2 shifted for energies, which are extrapolated from a Gaussian smearing of 0.2 eV. Each energy had a search for lower electronic states. rev-vdW-DF2's also tested for a magnet, and the other methods have spin only where it found one. In a bond or a structure the slab's atoms are marked (s) and the layer's (l), and z is from the slab's highest atom under the layer alone. Atoms count as bonded within 1.22 times the sum of their covalent radii plus 0.1 Å, and hollows of different stacking aren't told apart. Wavenumbers are with the slab held still, so by the reduced mass the stretch of a bond to one of its atoms is too low, by up to about half where that atom is much the lighter. The layer is held still too, so the stretch of a heavy atom's bond to one of its light atoms can be several times too low. The layer's copies are spectators, and whatever the equation names is added to them. Every structure has that same count, which stay whole on the slab but are arranged anew, and its energy is taken against the layer alone, as its own search arranged it, which needn't be the lowest way. What is added can squeeze the spectators into the rest of a small cell, which can cost more than on a wide face at this coverage. Only a metal atom that is added, bare or in a complex, may bond to spectators, and not if one of its ligands is their like. Any other bond to one counts as another species, and so as another step. Whether such a layer would form, or last at a process's temperature, isn't tested here. Each reactant and product is at its lowest found, in a cell of its own with the whole layer. But Ir(MeCp)(chd)* was sought by landing the free molecule, so a lower form may lie behind a barrier. A path may pass through such a form, and the values still count from the given one.", "the_layer_alone_in_rev-vdW-DF2": {"copies_by_their_bonds": {"N to 2 Ir": 7, "N to 3 Ir": 7}}, "search": "The learned potential PET-MAD began 18 scans and 40 guesses with the bonds half made, tried tops in 64 further arrangements of the spectators, and refined the lowest. DFT tried 3 of its lowest paths, and a lower one may exist. Moves between sites, of the spectators too, are taken to be faster than the step.", "known_errors": ["Against 15 barriers of small molecules on Ru, Rh, Ir and NiAl, derived from measurements (three are those of functionals that match molecular beams, one of them RPBE), the mean absolute error was 0.41 eV (46% of the mean size) in rev-vdW-DF2, 0.50 (55%) in r²SCAN+rVV10, 0.35 (39%) in optB88-vdW and 0.16 (18%) in RPBE. On average rev-vdW-DF2 put the 7 from the gas 0.56 eV (77%) too low, the 5 splittings on the surface 0.29 eV (31%) too low and the 3 recombinations 0.28 eV (22%) too high. In rev-vdW-DF2, 29 differences between them of over 0.2 eV (0.87 on average) were 58% off, and 86% had the right sign. So rev-vdW-DF2 missed our pass mark (0.2 eV and 25%, with differences under 50% off and 85% right in sign). RPBE met it. Trends between faces are barely tested. No measured case had a halogen, a precursor or a large ligand, or was on Mo or a silicide.", "In all 26 whole reactions that were checked against tabulated enthalpies (of metal halides, carbonyls and RuO₄), all four methods put the way from the gaseous precursor to the film too far uphill, by a mean 1.6 to 1.9 eV a molecule (47% to 57% of the mean size). Their spread doesn't show this error, and how it's shared among the steps is unknown.", "That check is of clean faces. Among spectators only two values were checked, water's binding among O on Ru and CO's barrier to burning among O on Rh (with 0.44 of a layer, against the measured 0.5), and the mean absolute error was 0.18 eV (20% of the mean size) in rev-vdW-DF2, 0.33 (37%) in r²SCAN+rVV10, 0.18 (21%) in optB88-vdW and 0.27 (30%) in RPBE. These are too few for a pass.", "A lower arrangement may exist. A fragment that is no step's reactant has seldom had such a start.", "Of 161 random states and tops on covered faces, a search twice as long from another seed found one lower by over 0.1 eV for 29 (18%), by 1.12 eV at most, and only a higher one for 25. It found one for 1 of the 2 that had none.", "In 14 random cases with no spin in the narrower cells, VASP's r²SCAN+rVV10 gave the saddles' heights over their two ends within 0.008 eV of this program's on average (1.0% of their mean size), and 0.04 eV at worst."], "outcome": "The top is a saddle that was converged on DFT's forces, with a negative curvature along its mode. DFT relaxations from its two sides gave the structures before and after it. Those could stop at 0.05 eV/Å, so either may be a shelf and no true minimum.", "top_above_the_reactants_eV": {"covered": {"rev-vdW-DF2": 0.98, "r²SCAN+rVV10": 0.9, "optB88-vdW": 1.06, "RPBE": 1.09, "range": "0.19 eV, 19% of their mean size (0.16 eV without RPBE)"}, "clean": {"rev-vdW-DF2": 1.42, "r²SCAN+rVV10": 1.45, "optB88-vdW": 1.57, "RPBE": 1.5}}, "top_above_the_free_molecule_eV": {"covered": {"rev-vdW-DF2": -0.82, "r²SCAN+rVV10": -1.44, "optB88-vdW": -0.76, "RPBE": 2.41, "range": "3.85 eV, 284% of their mean size (0.68 eV without RPBE)", "signs": "differ, but only by RPBE's"}, "clean": {"rev-vdW-DF2": -3.49, "r²SCAN+rVV10": -4.14, "optB88-vdW": -3.21, "RPBE": -0.45}}, "rise_of_the_top_from_the_clean_face_eV": {"rev-vdW-DF2": 2.67, "r²SCAN+rVV10": 2.7, "optB88-vdW": 2.45, "RPBE": 2.86, "range": "0.41 eV, 15% of their mean size (0.25 eV without RPBE)", "signs": "agree"}, "entrance": {"about": "A rough estimate of what it costs to get through the layer. PET-MAD pressed the molecule through the layer onto the slab and lifted it off in several ways, and DFT relaxed only the highest point of the lowest one or two, with the height of its centre held and springs that keep its bonds from stretching far, which can raise it. A point whose layer then moved by over 0.8 Å is passed over, so the easiest way in may be lower. It lay 2.6 Å from the slab. That is no saddle, it includes any rearranging of the layer, and the factor has no entropy. In rev-vdW-DF2 it takes 3.4 eV/Å to hold it there, so it's on a steep slope, and the top lies elsewhere. The layer moved by up to 0.3 Å in that relaxation, so a point further in may lie higher.", "above_the_free_molecule_eV": {"r²SCAN+rVV10": 0.36, "RPBE": 3.07, "signs": "agree"}, "°C": [200, 300, 400], "log10_Boltzmann_factor": {"rev-vdW-DF2": [-9.1, -7.5, -6.4], "r²SCAN+rVV10": [-3.9, -3.2, -2.7], "optB88-vdW": [-9.2, -7.6, -6.5], "RPBE": [-32.7, -27.0, -23.0], "range": [28.8, 23.8, 20.3], "range_without_RPBE": [5.3, 4.4, 3.8]}}, "rates": {"about": "By transition-state theory, at kT/h over the highest in free energy of the top and the two sides, with no tunnelling, diffusion or count of equivalent paths. Where two fragments meet, a constant is per site, and is to be multiplied by both coverages. The adsorbate's atoms vibrate harmonically on a rigid slab, with imaginary modes and those under 50 cm⁻¹ raised to that, which understates the entropy of what is loosely bound. They leave out the layer's own vibrations and the entropy of its arrangements. The products apart have no energy here, so no rise to them is counted.", "°C": [200, 300, 400], "forward": {"rev-vdW-DF2_zero_point_change_to_the_top_eV": -0.12, "rev-vdW-DF2_prefactor_over_the_top_at_300_°C_per_s": "3.8e+12", "log10_rate_constant_per_s": {"rev-vdW-DF2": [3.5, 5.1, 6.2], "r²SCAN+rVV10": [4.2, 5.7, 6.8], "optB88-vdW": [2.6, 4.4, 5.6], "RPBE": [2.2, 4.1, 5.4], "range": [2.0, 1.6, 1.4], "range_without_RPBE": [1.6, 1.3, 1.2]}}, "from_the_gas": {"about": "Of an ideal gas that is trapped at every collision, and then either leaves or takes this step, on 15 sites a nm². It assumes a free way to where the path begins, which may be a ready hole in the layer, so the real chance may be orders of magnitude lower, as by the entrance's factor.", "collisions_per_site_and_s_at_10_Pa": [4300.0, 3900.0, 3600.0], "log10_chance_per_collision_if_the_way_in_is_free": {"rev-vdW-DF2": [0.0, -0.1, -0.6], "r²SCAN+rVV10": [0.0, 0.0, 0.0], "optB88-vdW": [0.0, -0.3, -1.0], "RPBE": [-32.2, -27.8, -24.7], "range": [32.2, 27.8, 24.7], "range_without_RPBE": [0.0, 0.3, 1.0]}}}, "in_rev-vdW-DF2": {"apart": {"Ir(MeCp)(chd)*": "Ir to 3 Ir; C to 1 Ir (×4)"}, "along_the_path": {"before": {"eV_against_the_top_on_the_structures_mesh": -0.98, "parting_C2–H3_Å": 1.1, "bonded": "Ir to 3 Ir; C to 1 Ir (×4)"}, "top": {"eV_against_the_top_on_the_structures_mesh": 0.0, "parting_C2–H3_Å": 1.31, "bonded": "Ir to 3 Ir; C to 1 Ir (×5); H to 1 Ir"}, "after": {"eV_against_the_top_on_the_structures_mesh": -0.58, "parting_C2–H3_Å": 3.02, "bonded": "Ir to 3 Ir; C to 1 Ir (×5); H to 1 Ir"}}, "at_the_top": {"bonds_to_the_slab_Å": {"Ir1–Ir(s)": [2.6, 2.71, 2.75], "C2–Ir(s)": [2.35], "H3–Ir(s)": [1.82], "C6–Ir(s)": [2.21], "C9–Ir(s)": [2.23], "C11–Ir(s)": [2.13], "C13–Ir(s)": [2.23]}, "own_bonds_Å": {"C2–H3": 1.31, "C2–C6": 1.46, "Ir1–C7": 2.15, "C6–C7": 1.51, "C7–C9": 1.5, "C9–C11": 1.44, "C6–C13": 1.46, "C11–C13": 1.44, "Ir1–C15": 2.15, "Ir1–C17": 2.14, "C15–C17": 1.44, "Ir1–C19": 2.22, "C17–C19": 1.43, "C19–C21": 1.52, "C21–C24": 1.54, "Ir1–C27": 2.19, "C15–C27": 1.44, "C24–C27": 1.51}, "bader_charge_e": 0.07, "bader_charges_e": {"Ir1": 0.39, "C2": -0.09, "C6": -0.07, "C7": -0.06, "C9": -0.08, "C11": -0.1, "C13": -0.1, "C15": -0.11, "C17": -0.1, "C19": -0.07, "C21": 0.05, "C24": 0.06, "C27": -0.07}, "work_function_eV": {"the_layer_alone": 3.64, "with_it": 3.47}, "wavenumbers_cm-1": "377i 56 68 81 105 122 132 142 183 214 235 271 311 328 339 352 358 402 430 459 527 547 552 594 602 618 756 760 777 801 814 829 836 840 861 864 874 887 903 917 964 987 993 1006 1013 1029 1051 1060 1083 1096 1123 1149 1157 1188 1203 1215 1244 1255 1291 1309 1312 1326 1374 1375 1394 1400 1416 1440 1454 1533 2905 2919 2937 2942 2959 2960 3019 3022 3050 3062 3086 3090 3095 3136", "to_the_nearest_spectators_Å": ["H18–H(l) 1.90", "H3–H(l) 2.46", "H28–N(l) 2.54"], "structure_Å": "Ir1 0.00 0.00 1.60; C2 3.27 0.94 1.78; H3 2.64 1.70 0.91; H4 2.83 1.49 2.62; H5 4.32 1.18 1.57; C6 2.93 -0.47 1.75; C7 1.69 -1.05 2.41; H8 1.70 -0.89 3.50; C9 1.88 -2.51 2.09; H10 1.16 -3.27 2.38; C11 3.29 -2.79 1.95; H12 3.81 -3.71 2.17; C13 3.88 -1.55 1.52; H14 4.93 -1.40 1.28; C15 -1.94 0.17 2.52; H16 -2.82 0.18 1.88; C17 -1.16 1.34 2.80; H18 -1.42 2.33 2.41; C19 0.04 1.10 3.53; H20 0.74 1.95 3.60; C21 -0.02 0.19 4.74; H22 0.99 -0.01 5.13; H23 -0.56 0.72 5.55; C24 -0.74 -1.13 4.38; H25 -0.04 -1.98 4.43; H26 -1.54 -1.35 5.11; C27 -1.33 -1.05 2.99; H28 -1.79 -1.97 2.61; Ir(s) -0.57 1.15 -0.78; Ir(s) 0.03 -1.41 -0.76; Ir(s) 1.97 0.32 -0.07; Ir(s) 2.56 -2.48 -0.03; H(l) -2.57 2.30 0.90; H(l) 4.20 3.61 0.98; N(l) -3.94 -2.16 1.27"}}, "notes": ["Ir(MeCp)(chd)* is bound differently on the clean face (Ir to 5 Ir; C to 1 Ir (×7)), so the two faces' values are of unlike states.", "In RPBE the reactant lies above the free molecule at this structure, so barriers and rates from that state mean little there."], "doubts": ["Some of these results are doubtful; see the notes after them."], "notes_on_the_results": {"doubts": ["Ir(MeCp)(chd)* has a ring that lies on the surface, and holds its Ir by only one carbon, so it's well on the way to splitting.", "Ir(MeCp)(chd)* on the clean face has a ring that lies on the slab, and holds its Ir by only one carbon, so it's well on the way to splitting.", "In rev-vdW-DF2 1 of 4 starts of Ir(MeCp)(chd)* on the clean face didn't stay as they were. The lowest of those became Ir(chd)* + (MeCp)*, 0.50 eV above the given state, which may be short-lived."]}, "run_times": ["a search for a fragment's layers with the learned potential PET-MAD (200 atoms): 4,865 s on 16 vCPUs (AMD EPYC).", "anneals by molecular dynamics, and relaxations with a learned potential, and not DFT (148 atoms): 34 s on one shared H100.", "relaxations with a learned potential, and not DFT (148 atoms): 1 s on one shared H100.", "rev-vdW-DF2 relaxation of a slab in our DFT code, 4 runs (148 atoms): 391 to 1,111 s each on 16 vCPUs (AMD EPYC, Intel Xeon).", "rev-vdW-DF2 single point on a slab in our DFT code, with a search for lower electronic states, 4 runs (148 to 176 atoms): 205 to 855 s each on 16 vCPUs (AMD EPYC, Intel Xeon).", "a search for a fragment's poses with the learned potential PET-MAD (148 atoms): 3,500 s on 16 vCPUs (Intel Xeon).", "a search for a step's saddles with the learned potential PET-MAD, 2 runs (148 to 176 atoms): 1,125 to 2,403 s each on 16 vCPUs (AMD EPYC).", "a search for a fragment's poses among spectators with the learned potential PET-MAD (176 atoms): 2,451 s on 16 vCPUs (AMD EPYC).", "rev-vdW-DF2 search for a saddle and its ends in our DFT code, with the learned potential PET-MAD choosing the steps (176 atoms): 5,804 s on 16 vCPUs (Intel Xeon).", "r²SCAN+rVV10 single point on a slab in our DFT code, with a search for lower electronic states, 2 runs (148 to 176 atoms): 312 to 589 s each on 16 vCPUs (AMD EPYC, Intel Xeon).", "optB88-vdW single point on a slab in our DFT code, with a search for lower electronic states, 2 runs (148 to 176 atoms): 103 to 113 s each on 16 vCPUs (AMD EPYC).", "RPBE single point on a slab in our DFT code, with a search for lower electronic states, 2 runs (148 to 176 atoms): 74 to 185 s each on 16 vCPUs (AMD EPYC, Intel Xeon).", "rev-vdW-DF2 force constants of an adsorbate by finite differences in our DFT code, 5 runs (176 atoms): 1,281 to 3,835 s each on 16 vCPUs (AMD EPYC, Intel Xeon)."]}